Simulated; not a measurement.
{"formula": "Tm3Au3Sb4", "space_group": "I-43d", "property": "band gap under pressure", "method": {"name": "r²SCAN, from cells of slightly less and more volume with the shape and atoms relaxed, at 0 K", "program": "our DFT code", "known_error": "In our tests of r²SCAN on nine mostly stiff crystals without moments, the gap's dE/d ln V was on average 1.0 eV from the measured one and its dE/dP 7 meV per GPa, though a soft crystal's error per GPa can be many times that; none of those tests used our PAW files with 4f in the core."}, "notes": ["With 4f held in the core, the band edges are those of the other electrons, and the real crystal may have a 4f level between them.", "The slopes leave out spin–orbit coupling, which can change them.", "The remaining notes are on the crystal's structure and ground state.", "Tm is calculated as trivalent, with its 4f electrons held in the core, so their moment and levels are left out. Its PAW file is pslibrary's, regenerated with an added f projector that was set by agreement with VASP.", "Tm's empty 4f level may really lie below the conduction band, and narrow the gap.", "The ground state's values with spin–orbit coupling are our DFT code's without it, plus the changes that VASP finds in r²SCAN, since our DFT code can't add it with our PAW files that hold 4f electrons in the core."], "caution": "Some of these results are doubtful; see the notes after them.", "structure": {"cell": {"a": 9.811}, "sites": [["Tm", "12a", 0.375, 0, 0.25], ["Au", "12b", 0.875, 0, 0.25], ["Sb", "16c", 0.0885, 0.0885, 0.0885]], "relaxed_in": "r²SCAN", "starting_structure": "a calculated one from the Materials Project"}, "values": {"gap_slope_with_pressure_meV_per_GPa": -3.8, "gap_slope_with_log_volume_eV": 0.35, "least_direct_gap_slope_with_log_volume_eV": -1.16, "hydrostatic_bulk_modulus_GPa": 90.4}, "ground_state": {"method": "r²SCAN", "program": "our DFT code", "energy_above_hull_meV_per_atom": 0, "band_gap_eV": 0.79, "band_gap_with_spin_orbit_eV": 0.71, "magnetic_order_without_4f_moments": "none"}, "notes_on_the_results": {"notes": ["With 2% less and more volume (steps of 0.02 in ln V), and the shape and atoms relaxed, the pressure changes by +1.90 and −1.72 GPa, which is a bulk modulus of 90.4 GPa.", "The r²SCAN gap changes by −7 meV when squeezed and by +7 meV when stretched, so dE/d ln V is 0.35 eV and dE/dP is −3.8 meV per GPa.", "The least direct gap changes by +23 meV when squeezed and by −23 meV when stretched, so its dE/d ln V is −1.16 eV and its dE/dP is 12.8 meV per GPa.", "A slope of under 1 eV in the volume is within the method's error, so even its sign is unsure.", "The remaining notes are on the crystal's structure and ground state.", "Without spin–orbit coupling, a narrow gap in r²SCAN of a compound of Sb, Te, Hg or Tl can be too wide as well as too narrow."]}, "run_times": {"this_property": ["Our DFT code, r²SCAN relaxation in a fixed cell, 3 runs (20 atoms, 5×5×5 k-mesh): from 15 s (1 step) to 27 s (3 steps) on 16 vCPUs (AMD EPYC), summing to 64 s.", "Our DFT code, r²SCAN single point with band energies, 3 runs (20 atoms, 4×4×4 k-mesh, bands at 10 k-points): 33 to 43 s each on 4 vCPUs (AMD EPYC), summing to 2.0 min.", "Together these used 25 vCPU-minutes."]}}